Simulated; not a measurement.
{"formula": "Au8Zn2Al", "space_group": "C2/m", "property": "relaxed structure and formation energy", "method": {"name": "r²SCAN", "program": "dft", "known_error": "On alloys and other crystals with few anions or none in our tests, it missed measured formation enthalpies by 0.05 eV per atom and volumes by 1.5% on average. Its competing phases and elements may have used any of our builds. Put on one zero, their energies agreed within 0.13 meV per atom in nine of ten, but about one magnetic run in fifty ended in another state."}, "notes": ["A learned potential took the relaxation's first steps, and DFT finished it. No distortion of lower symmetry was looked for, except any that an order of spins or orbitals brings, so the crystal may be unstable against one.", "The values with spin–orbit coupling rest on a further run, with no atom moved. All the others leave it out.", "The hull is built from a list of measured and predicted phases of these elements, in the same method. Most of those were relaxed by a learned potential and then loosely by DFT, which in a few left the potential's cell as it was.", "In our tests the cohesive energies of 22 transition metals missed by 0.4 eV per atom on average, and a compound carries its elements' errors in proportion.", "The states at the Fermi level are averaged over about 0.1 eV.", "A label such as Au1 counts that element's sites, in the structure's order.", "The formation energy is relative to fcc Au, hcp Zn and fcc Al.", "Our list of phases has no other structure of this formula, so none was compared."], "values": {"formation_energy_eV_per_atom": -0.182, "energy_above_hull_meV_per_atom": 15, "cohesive_energy_eV_per_atom": 3.27, "band_gap_eV": 0.0, "states_at_fermi_level_per_eV_per_atom": 0.27, "unenhanced_sommerfeld_coefficient_mJ_per_K2_per_mol_of_atoms": 0.65, "density_g_per_cm3": 15.46, "volume_Å3_per_atom": 16.93, "magnetic_order": "none", "formation_energy_with_spin_orbit_eV_per_atom": -0.19, "band_gap_with_spin_orbit_eV": 0.0, "states_at_fermi_level_with_spin_orbit_per_eV_per_atom": 0.27, "dimensions_of_bonding": 3, "is_polar": false, "nearest_neighbours_Å": {"Au–Al": 2.6, "Au–Zn": 2.64}, "neighbours": {"Au1": "1 Al at 2.61 Å, 3 Zn (2 at 2.64 and 1 at 3.14 Å) and 6 Au at 2.82 to 2.93 Å", "Au2": "1 Al at 2.60 Å, 3 Zn (1 at 2.74 and 2 at 2.76 Å) and 6 Au (3 at 2.85, 1 at 2.90 and 2 at 2.91 Å)", "Au3": "3 Zn (2 at 2.77 and 1 at 2.86 Å), 8 Au at 2.85 to 3.03 Å and 2 Al at 3.24 Å", "Au4": "2 Al at 2.75 Å, 2 Zn at 2.78 and 3.19 Å and 7 Au at 2.82 to 3.09 Å", "Zn": "11 Au at 2.64 to 3.19 Å", "Al": "12 Au (8 at 2.60 to 2.75 and 4 at 3.24 Å) [distorted cuboctahedron]"}, "shortest_distances_of_other_pairs_Å": {"Zn–Zn": 4.0}, "lowest_mixture_of_other_formulas": [{"formula": "Au3Zn", "space_group": "Cmce", "share_of_atoms": 0.727, "formation_energy_eV_per_atom": -0.149, "structure_is_from": "the Materials Project"}, {"formula": "Au7Al4", "space_group": "P2_1/m", "share_of_atoms": 0.182, "formation_energy_eV_per_atom": -0.349, "structure_is_from": "our own calculations"}, {"formula": "Au8Al3", "space_group": "R-3c", "share_of_atoms": 0.091, "formation_energy_eV_per_atom": -0.274, "structure_is_from": "the Materials Project"}], "energy_above_that_mixture_meV_per_atom": 15}, "structure": {"cell": {"a": 14.645, "b": 4.29, "c": 6.473, "beta": 113.69}, "sites": [["Au", "4i", 0.1174, 0, 0.428], ["Au", "4i", 0.1564, 0, 0.9038], ["Au", "4i", 0.3213, 0, 0.7763], ["Au", "4i", 0.4832, 0, 0.249], ["Zn", "4i", 0.309, 0, 0.3235], ["Al", "2a", 0, 0, 0]], "relaxed_in": "r²SCAN", "before_relaxation": {"source": "a calculated one from the Alexandria database", "space_group": "C2/m", "cell": {"a": 14.861, "b": 4.352, "c": 6.467, "beta": 112.98}, "sites": [["Au", "4i", 0.1168, 0, 0.4272], ["Au", "4i", 0.1551, 0, 0.9033], ["Au", "4i", 0.3209, 0, 0.7764], ["Au", "4i", 0.4838, 0, 0.2503], ["Zn", "4i", 0.3071, 0, 0.3222], ["Al", "2a", 0, 0, 0]]}}, "notes_on_the_results": {"notes": ["The relaxed crystal is itself among the listed phases, one from Alexandria.", "No lower state came from starting with parallel spins."]}, "run_times": {"relaxation_and_ground_state": ["The learned potential PET-MAD, first guess at the structure, which DFT may not use (11 atoms): 19 s on 4 vCPUs (AMD EPYC).", "r²SCAN single point, 2 runs (11 atoms): 15 s (48 k-points, spin-polarised) and 16 s (200 k-points, light settings) on 4 vCPUs (AMD EPYC).", "r²SCAN single point, 3 runs (11 atoms): from 11 s to 13 s (both of those: 200 k-points, spin-polarised, light settings) on 16 vCPUs (AMD EPYC), summing to 36 s.", "r²SCAN relaxation, 2 runs (11 atoms): 22 s (192 k-points, 9 steps) and 33 s (480 k-points, 8 steps) on 16 vCPUs (AMD EPYC).", "r²SCAN single point with band energies (11 atoms, 243 k-points, bands at 338 k-points): 19 s on 16 vCPUs (AMD EPYC).", "r²SCAN single point with density of states (11 atoms, 135 k-points, 1,080-point k-mesh for the density of states): 14 s on 16 vCPUs (AMD EPYC).", "r²SCAN+SOC single point with density of states (11 atoms, 135 k-points, 1,080-point k-mesh for the density of states): 56 s on 16 vCPUs (AMD EPYC).", "Together these used 51 vCPU-minutes."]}}